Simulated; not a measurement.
{"material": "amorphous Si₃₂As₂₄Se₄₄", "family": "infrared chalcogenide glasses", "design": {"base": "Se", "second": "Si", "second_percent": 32, "third": "As", "third_percent": 24, "fourth": null, "fourth_percent": 0}, "nominal_atomic_percent": {"As": 24.0, "Se": 44.0, "Si": 32.0}, "method": "One cell of this glass, which learned potentials quenched from the melt and DFT then relaxed. One cell's values scatter about the glass's. The melts were cooled under a load, which was chosen to bring six trial glasses near their measured densities. So fast a quench leaves more disorder than a real glass has, and the composition may really crystallise or unmix. VASP then calculated the cells in r²SCAN+rVV10 at one k-point, without spin. A cell counts as relaxed if no force is over 0.15 eV/Å. A learned potential proposes how the ions follow a strain or a field, and directions in which it slides are pinned. That can leave one cell's modulus a fifth too high. The moduli are Voigt's averages, an upper bound. Neighbours are counted within 0.4 Å of the sum of their covalent radii but not across four-membered rings, and their means are over the atoms. The mean bond length averages each kind of bond's median. The formation energy is from the elements' crystals and molecules, whose runs had their own cutoff and k-meshes, with no correction. The electrons' responses are plain r²SCAN's. The spectrum is of independent electrons on a finer mesh, with the empty bands raised by HSE06's shift. Tauc's line is fitted where α is 100,000 to 400,000 per cm. The index is at 1550 nm, from that spectrum alone. The index leaves out the defects' absorption, below the Tauc gap or under 0.25 eV in r²SCAN. A nearly gapless cell's index can be a fifth from the others'.", "check_against_measurements": {"summary": "Against measurements on chalcogenide films and glasses, this method's mean error, and its root-mean-square error in a change, were: density 3% low and 4% (32 cases, and 1 with no value); Young's modulus 14% low and 20% (32 cases); index 7% high and 11% (18 cases); dielectric constant κ 4% high and 24% (8 cases, and 2 with no value); Tauc gap 22% low and 29% (27 cases). Over amorphous materials of all sorts, they were 1% high and 2% for 50 bond lengths, and 1% high and 13% for 53 coordination numbers. Between like materials the Tauc gap did no better than predicting no change. There were too few cases to judge dielectric constant κ. No formation energy or thermal conductivity was compared.", "properties": {"density": {"bar": "met", "least_change_taken_as_resolved": "10%"}, "Young's modulus": {"bar": "missed, with an error in a change of 20%, against a bar of 13% and 44% for predicting no change", "least_change_taken_as_resolved": "22%"}, "refractive index": {"bar": "missed, with an error in a change of 11%, against a bar of 3.5% and 22% for predicting no change", "least_change_taken_as_resolved": "13%"}, "mean bond length": {"bar": "missed, with an error in a change of 2.7% among films, against a bar of 2% and 22% for predicting no change", "least_change_taken_as_resolved": "4%"}, "mean coordination number": {"bar": "missed, with an error in a change of 13% (15% among films), against a bar of 10% and 69% for predicting no change", "least_change_taken_as_resolved": "17%"}}, "failed": {"Tauc gap, between like materials": "an error in a change of 29%, against a bar of 9% and 24% for predicting no change"}}, "atoms_in_the_cell": {"As": 24, "Se": 44, "Si": 32}, "density_g_per_cm3": 3.556, "youngs_modulus_gpa": 20.676, "mean_coordination": 2.88, "mean_bond_length_angstrom": 2.346, "formation_energy_ev_per_atom": -0.222, "static_dielectric_constant": 8.823, "refractive_index": 2.488, "tauc_gap_ev": 2.005, "bulk_modulus_gpa": 15.732, "shear_modulus_gpa": 8.07, "electronic_dielectric_constant": 6.073, "hse06_gap_between_levels_at_gamma_ev": 1.161, "failures": [], "structure_from_the_learned_potential": {"cubic_cell_side_angstrom": 14.141, "positions_angstrom": {"As": [[0.292, 0.558, 2.529], [9.206, 0.824, 4.65], [13.042, 1.011, 13.043], [7.86, 7.953, 11.114], [9.011, 11.606, 10.177], [6.022, 9.454, 11.822], [1.83, 13.792, 11.152], [3.017, 0.772, 7.762], [6.315, 7.04, 9.384], [11.448, 2.61, 2.134], [4.028, 3.001, 7.264], [12.132, 12.451, 12.022], [6.085, 10.499, 8.333], [4.766, 13.702, 6.237], [10.087, 3.456, 7.968], [11.645, 1.351, 4.732], [3.187, 12.995, 4.389], [4.29, 11.441, 2.834], [3.808, 0.886, 10.215], [10.875, 13.208, 4.27], [9.286, 9.23, 9.55], [2.06, 10.319, 2.457], [13.854, 2.968, 2.158], [4.74, 8.946, 9.75]], "Se": [[8.675, 12.342, 1.663], [3.312, 4.915, 10.622], [13.897, 8.81, 7.578], [12.917, 7.662, 0.666], [13.793, 12.263, 5.447], [5.15, 8.086, 4.528], [12.35, 0.665, 7.071], [13.642, 6.682, 4.429], [8.882, 5.585, 0.258], [1.313, 6.622, 12.65], [10.395, 0.907, 10.147], [6.823, 2.122, 9.864], [12.439, 4.323, 12.935], [6.257, 5.191, 2.495], [5.466, 12.426, 9.621], [12.187, 11.084, 1.685], [0.662, 9.999, 10.876], [8.615, 0.016, 6.861], [6.247, 2.93, 13.532], [10.052, 5.564, 3.699], [1.5, 6.134, 7.786], [8.336, 7.947, 6.275], [2.92, 5.475, 4.46], [2.024, 3.013, 13.183], [3.932, 0.238, 0.779], [5.243, 6.449, 13.228], [1.887, 9.389, 4.701], [11.286, 6.234, 7.207], [0.537, 3.19, 5.68], [0.64, 3.017, 9.494], [2.663, 8.169, 1.553], [2.931, 11.234, 13.55], [2.375, 11.299, 7.766], [11.375, 9.63, 5.317], [3.852, 2.307, 3.482], [9.018, 4.42, 11.393], [8.229, 4.239, 6.691], [10.086, 9.453, 13.191], [11.949, 6.896, 10.998], [9.355, 1.101, 13.584], [12.183, 11.823, 8.653], [8.247, 8.513, 2.361], [6.564, 13.113, 12.876], [7.213, 10.985, 4.809]], "Si": [[9.976, 11.587, 12.353], [6.828, 3.739, 11.457], [0.852, 10.339, 13.154], [13.982, 2.946, 13.92], [0.987, 5.452, 5.65], [4.478, 11.365, 6.839], [9.422, 6.002, 5.857], [1.713, 11.435, 5.613], [7.33, 8.756, 4.416], [2.439, 4.196, 8.622], [13.202, 6.448, 12.89], [9.035, 2.719, 9.897], [2.784, 3.341, 5.256], [12.799, 10.646, 6.793], [12.49, 7.793, 6.081], [12.627, 10.637, 10.615], [6.635, 5.01, 0.238], [0.25, 13.819, 0.288], [13.325, 11.789, 13.981], [2.348, 13.473, 13.477], [6.861, 11.577, 11.197], [4.96, 10.322, 4.787], [10.882, 12.989, 1.933], [8.32, 6.23, 2.353], [1.893, 1.997, 11.105], [11.328, 0.846, 0.601], [5.465, 5.607, 11.051], [10.326, 1.124, 7.845], [0.935, 8.237, 0.057], [2.646, 0.571, 2.664], [11.031, 8.976, 11.14], [8.695, 13.062, 13.659]]}}, "structure_relaxed_by_dft": {"cubic_cell_side_angstrom": 14.23, "positions_angstrom": {"As": [[0.289, 0.521, 2.494], [9.32, 0.866, 4.6], [13.072, 0.986, 13.118], [7.876, 8.001, 11.236], [9.098, 11.662, 10.238], [6.069, 9.564, 11.889], [1.814, 13.849, 11.213], [2.997, 0.74, 7.787], [6.335, 7.096, 9.468], [11.565, 2.602, 2.168], [4.039, 2.96, 7.275], [12.226, 12.503, 12.044], [6.157, 10.534, 8.37], [4.817, 13.78, 6.295], [10.155, 3.484, 8.066], [11.757, 1.445, 4.699], [3.196, 13.103, 4.43], [4.337, 11.548, 2.884], [3.799, 0.819, 10.26], [11.029, 13.369, 4.286], [9.325, 9.262, 9.641], [2.094, 10.426, 2.515], [13.995, 2.95, 2.126], [4.774, 9.032, 9.825]], "Se": [[8.799, 12.396, 1.664], [3.289, 4.928, 10.678], [13.994, 8.85, 7.648], [12.985, 7.717, 0.671], [13.914, 12.37, 5.564], [5.19, 8.186, 4.659], [12.426, 0.628, 7.193], [13.804, 6.759, 4.473], [8.869, 5.736, 0.225], [1.304, 6.688, 12.775], [10.324, 0.916, 10.238], [6.781, 2.217, 9.902], [12.553, 4.326, 12.988], [6.258, 5.291, 2.473], [5.558, 12.5, 9.645], [12.331, 11.179, 1.675], [0.641, 9.995, 10.987], [8.689, 0.121, 6.84], [6.26, 3.013, 13.619], [10.079, 5.559, 3.662], [1.482, 6.113, 7.848], [8.437, 7.951, 6.315], [2.974, 5.487, 4.55], [2.014, 3.004, 13.219], [3.939, 0.224, 0.755], [5.216, 6.516, 13.271], [1.91, 9.475, 4.744], [11.405, 6.221, 7.198], [0.541, 3.189, 5.686], [0.67, 2.946, 9.497], [2.627, 8.255, 1.599], [2.941, 11.288, 13.644], [2.434, 11.324, 7.832], [11.48, 9.688, 5.384], [3.774, 2.365, 3.398], [9.011, 4.455, 11.462], [8.342, 4.265, 6.714], [10.147, 9.546, 13.269], [11.948, 6.907, 11.147], [9.403, 1.119, 13.727], [12.319, 11.885, 8.745], [8.277, 8.581, 2.437], [6.65, 13.151, 12.965], [7.29, 11.06, 4.893]], "Si": [[10.059, 11.678, 12.424], [6.814, 3.807, 11.527], [0.844, 10.408, 13.245], [14.063, 2.911, 13.978], [1.006, 5.46, 5.697], [4.523, 11.442, 6.905], [9.533, 6.013, 5.849], [1.726, 11.512, 5.686], [7.394, 8.819, 4.505], [2.461, 4.178, 8.664], [13.268, 6.472, 12.996], [9.017, 2.757, 9.951], [2.791, 3.321, 5.26], [12.912, 10.708, 6.878], [12.6, 7.839, 6.123], [12.698, 10.64, 10.683], [6.631, 5.11, 0.214], [0.25, 13.909, 0.241], [13.403, 11.88, 14.022], [2.362, 13.533, 13.543], [6.951, 11.665, 11.24], [5.024, 10.432, 4.848], [10.998, 13.079, 1.932], [8.341, 6.296, 2.359], [1.876, 1.961, 11.161], [11.393, 0.847, 0.617], [5.439, 5.648, 11.109], [10.422, 1.137, 7.915], [0.911, 8.315, 0.079], [2.643, 0.559, 2.636], [11.086, 9.016, 11.217], [8.787, 13.148, 13.754]]}}, "run_times": ["melt and quench on a learned NEP in LAMMPS, and an anneal on PET-MAD-S 1.6, 6 runs (100 atoms): 840 to 1,189 s each on 4 vCPUs (AMD EPYC, Intel Xeon).", "r²SCAN+rVV10 relaxation in VASP, 6 runs (100 atoms): 295 to 723 s each on 16 vCPUs (AMD EPYC, Intel Xeon).", "r²SCAN response to a field in VASP, 4 runs (100 atoms): 866 to 1,746 s each on 16 vCPUs (AMD EPYC, Intel Xeon).", "r²SCAN+rVV10 force constants in VASP, 4 runs (100 atoms): 417 to 764 s each on 16 vCPUs (AMD EPYC).", "r²SCAN+rVV10 elastic constants in VASP, 6 runs (100 atoms): 913 to 2,140 s each on 16 vCPUs (AMD EPYC).", "HSE06 levels in VASP, 4 runs (100 atoms): 165 to 197 s each on 16 vCPUs (AMD EPYC, Intel Xeon).", "r²SCAN optical spectrum in VASP, 4 runs (100 atoms): 309 to 499 s each on 16 vCPUs (AMD EPYC, Intel Xeon)."]}